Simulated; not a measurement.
{"formula": "BaV2O5(SeO3)", "space_group": "Pnma", "property": "each d shell's own U and V, and the gap and moments with them", "method": {"name": "linear response for U and V in r²SCAN, starting from the crystal as relaxed in r²SCAN", "program": "dft", "settings": {"element": "V"}, "run_in": "r²SCAN+U+V", "as_run": ["The DFT code calculated U and V by linear response in r²SCAN, without spin and with no atom moved, and repeated that until they were self-consistent."], "by_quantity": ["band gap: r²SCAN with its own U and V"], "in_general": "U, the repulsion within a d shell, and V, that with the ligands' p shells, come from their occupations' response to shifted levels, self-consistently in r²SCAN, on the ground state's structure and magnetic order. A U belongs to its functional and orbitals, here the 2+ ions'. Gaps missed measured ones by 0.4 eV on average in chlorides, bromides and chalcogenides, and 1 in oxides. MnF₂'s is over 3 eV too narrow. The DFT code calculates the states, their responses and each U and V. Our own scripts take means, gaps and orbitals' shares from its outputs, and the middle of any V that it gives only as a range.", "caveats": ["U and V are calculated, but the orbitals on which they act were chosen here partly for giving gaps nearer to some measured ones, perhaps including this crystal's."]}, "notes": ["The DFT code calculated U and V by linear response in r²SCAN, without spin and with no atom moved, and repeated that until they were self-consistent."], "values": {"mean_U_by_linear_response_in_r²SCAN_in_eV": 6.68, "mean_V_to_the_ligands_by_linear_response_in_r²SCAN_in_eV": 1.44, "band_gap_by_r²SCAN+U+V_in_eV": 3.52, "band_gap_by_r²SCAN+U_with_its_own_U_and_no_V_in_eV": 3.09, "largest_moment_of_an_atom_by_r²SCAN+U+V_in_μB": 0}, "structure": {"cell": {"a": 14.051, "b": 5.366, "c": 9.02}, "sites": [["Ba", "4c", 0.0784, 0.25, 0.199], ["V", "4c", 0.2868, 0.25, 0.4404], ["V", "4c", 0.3391, 0.25, 0.0313], ["Se", "4c", 0.1021, 0.25, 0.7798], ["O", "4c", 0.2754, 0.25, 0.1878], ["O", "4c", 0.3043, 0.25, 0.614], ["O", "4c", 0.451, 0.25, 0.079], ["O", "4c", 0.4851, 0.25, 0.7373], ["O", "8d", 0.112, 0.0041, 0.9061], ["O", "8d", 0.1932, 0.0133, 0.4226]], "relaxed_in": "r²SCAN", "starting_structure": "a measured one from the Crystallography Open Database"}, "notes_on_the_results": {"notes": ["U: V1 6.85 and V2 6.52 eV. V: V–O 1.32 eV at 1.59 Å and 1.10 eV at 2.28 Å, with 1.36 to 1.64 eV at lengths between.", "Raising the d levels of one V atom drives electrons out of its shell at 0.435 per eV with the potential held, and at 0.118 once the other electrons have responded, on average over the V atoms. U is roughly the difference of those two rates' reciprocals.", "Occupations of the natural d orbitals, out of 1: V1, 2.90 electrons, 0.40, 0.33, 0.28 × 2, 0.16 of each spin; V2, 3.04 electrons, 0.37, 0.33, 0.31, 0.25 × 2 of each spin.", "Band gap: U and V give 3.52 eV, the same U alone gives 3.09 eV, and plain r²SCAN gives 2.13 eV.", "Within 0.3 eV of the k-mesh's band edges, the valence band is 88% O p and 4% Se p, and the conduction band 80% V d, 10% O p and 6% Se p. Here d is counted on the 2+ ions' orbitals."]}, "run_times": {"this_calculation": ["r²SCAN+U+V self-consistent Hubbard parameters by DFPT with ground states and bands (48 atoms, 4 k-points, 4-point q-mesh): 11 min on 60 vCPUs (AMD EPYC)."]}}